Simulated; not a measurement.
{"formula": "Ba2LaZn6", "space_group": "P6/mmm", "property": "electric field gradients and quadrupole couplings", "method": {"name": "r²SCAN", "program": "dft", "known_error": "In our tests on 74 crystals, 83 quadrupole couplings of various elements lay typically 10% from the measured ones, and within 25% four times in five, though small ones can be far off."}, "notes": ["The gradients are for atoms at rest. Vzz is the tensor's principal value of largest size. A coupling is the size of eQVzz/h, for the isotope's tabulated quadrupole moment Q (Stone, IAEA, INDC(NDS)-0833, 2021)."], "caution": "Some of these results are doubtful; see the notes after them.", "values": {"sites": {"Ba": {"Vzz_1e21_V_per_m2": -1.47, "asymmetry": 0.0, "isotope": "137Ba", "quadrupole_coupling_size_MHz": 8.38, "highest_NQR_line_MHz": 4.19}, "La": {"Vzz_1e21_V_per_m2": -10.7, "asymmetry": 0.0, "Vzz_axis": "along c", "isotope": "139La", "quadrupole_coupling_size_MHz": 53.3, "highest_NQR_line_MHz": 11.4}, "Zn": {"Vzz_1e21_V_per_m2": 8.08, "asymmetry": 0.18, "isotope": "67Zn", "quadrupole_coupling_size_MHz": 23.8, "highest_NQR_line_MHz": 7.11}}}, "structure": {"cell": {"a": 8.05, "c": 4.196}, "sites": [["Ba", "2c", "1/3", "2/3", 0], ["La", "1a", 0, 0, 0], ["Zn", "6k", 0.325, 0, 0.5]], "relaxed_in": "r²SCAN", "starting_structure": "a calculated one from the Alexandria database"}, "ground_state": {"method": "r²SCAN", "program": "dft", "energy_above_hull_meV_per_atom": 78, "magnetic_order": "none"}, "notes_on_the_results": {"notes": ["At Ba and Zn, a coarser mesh of k-points may change the gradient by up to a quarter, or by 0.04 × 10²¹ V/m² where it is small."]}, "run_times": {"this_property": ["r²SCAN single point with electric field gradients (9 atoms, 2,000 k-points): 17 s on 16 vCPUs (AMD EPYC).", "r²SCAN single point with electric field gradients (9 atoms, 960 k-points): 32 s on 4 vCPUs (AMD EPYC).", "Together these used 6.7 vCPU-minutes."]}}